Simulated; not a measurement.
{"material": "amorphous Si₆₈Y₂₀Al₁₂ oxynitride with 31% N", "family": "silicate, aluminate and oxynitride glasses", "design": {"Al": 12, "Mg": 0, "Sr": 0, "La": 0, "Y": 20, "Sc": 0, "Ta": 0, "Ti": 0, "nitrogen": 31}, "nominal_atomic_percent": {"Si": 26.22, "Y": 7.71, "Al": 4.63, "O": 42.39, "N": 19.05}, "method": "A learned potential (a NEP fitted to r²SCAN) cooled 16 melts of about 401 atoms from 4013 K at 7 K/ps in LAMMPS. Anions were kept from pairing in the melts, and any percentage of N in the name is of the anions. The densities and neighbours are the potential's, at 300 K, over the 16 that stayed amorphous. The mean coordination counts the anions around a cation, which lie within 2.4 Å of Al, 2.1 Å of Si and 3 Å of Y, or 0.1 Å more for nitrogen. The neighbours are counted in the same way. The rest are means over small cells, which the potential quenched faster. r²SCAN in the DFT code relaxed the atoms without spin, in a cell whose volume the potential had set, and HSE06 was run on the result. A gap lies between a cell's highest filled and lowest empty levels at Γ, so tail and defect states count. The formation energy is from the elements' crystals and O₂ and N₂ molecules, with no correction. The quench is many orders of magnitude faster than any real melt's, and the glass has no hydrogen or pores, so a deposited film may be denser or lighter. This composition may crystallise, unmix or lose nitrogen when it is really melted.", "check_against_measurements": {"summary": "This method's density was compared with 56 measurements on bulk silicate, aluminate and oxynitride glasses, of which 23 were new after the potential's last refit. It was 4% low on average and 11% low at worst, in the only glass with Ta, and a change between two glasses was off by 3.7% (root mean square). Only one glass had Ti, and every one with nitrogen also had Mg, Sr, Sc, Y or La. The number density is the same quantity over the known mean mass, so it has the same errors. No deposited film was compared, and nor was any gap, formation energy or coordination number.", "properties": {"density": {"bar": "met", "least_change_taken_as_resolved": "8%"}, "number density": {"bar": "met", "least_change_taken_as_resolved": "8%"}}}, "density_g_per_cm3": {"mean": 3.228, "standard_error": 0.011}, "atoms_per_nm3": {"mean": 77.993, "standard_error": 0.271}, "mean_coordination": {"mean": 4.515, "standard_error": 0.01}, "formation_energy_ev_per_atom": {"mean": -2.469, "standard_error": 0.012}, "r2scan_gap_ev": {"mean": 3.613, "standard_error": 0.093}, "hse06_gap_ev": {"mean": 4.552, "standard_error": 0.097}, "each_glass_density_g_per_cm3": [3.232, 3.2, 3.215, 3.269, 3.203, 3.249, 3.24, 3.238, 3.288, 3.192, 3.285, 3.255, 3.116, 3.19, 3.253, 3.218], "neighbours": {"Al": {"O": {"number": 2.983, "distance_angstrom": 1.813}, "N": {"number": 1.222, "distance_angstrom": 1.893}}, "Si": {"O": {"number": 2.312, "distance_angstrom": 1.648}, "N": {"number": 1.69, "distance_angstrom": 1.727}}, "Y": {"O": {"number": 4.796, "distance_angstrom": 2.385}, "N": {"number": 1.646, "distance_angstrom": 2.498}}}, "small_cells": {"asked": 6, "relaxed": 6, "with_hse06": 6, "whose_relaxation_ended_early": 0, "with_crystalline_order": 0}, "run_times": ["a learned potential's quench at 7 K/ps in LAMMPS, 4 melts to a run, 4 runs (399 to 402 atoms): 4,421 to 4,470 s each on 4 vCPUs (AMD EPYC).", "a learned potential's quench of 6 small cells in LAMMPS (83 atoms): 208 s on 4 vCPUs (Intel Xeon).", "r²SCAN relaxation, 6 runs (78 to 83 atoms): 24 to 173 s each on 16 vCPUs (Intel Xeon).", "r²SCAN single point, 6 runs (78 to 83 atoms): 6 to 15 s each on 16 vCPUs (Intel Xeon).", "HSE06 single point, 6 runs (78 to 83 atoms): 15 to 54 s each on 16 vCPUs (Intel Xeon)."]}